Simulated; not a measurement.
{"material": "amorphous SiO₂/largely crystalline HfO₂ with an oxide layer of 75% Rb and 25% Ge", "family": "dipole layers between amorphous silica and largely crystalline hafnia", "design": {"dopant": "Rb", "codopant": "Ge", "share": 25}, "added_cations_1e14_per_cm2": {"Ge": 1.81, "Rb": 5.44}, "method": "Learned potentials made this structure. NEP89 quenched the two films, and PET-MAD relaxed them, and then, with every mass set to 25 u, melted the middle of the stack at 5000 K, held it at 3200 K for 4.5 ps, cooled it to 1400 K in 9 ps and then to 100 K, and relaxed it. r²SCAN at 500 eV (PAW, Γ point, dipole correction) then relaxed it for up to 12 steps, towards 0.12 eV/Å. Atoms tagged 0 stayed where the potentials put them, and those tagged 2 moved as one body. The undoped stacks' and crystalline oxides' values were calculated beforehand in the DFT code, with the same PAW files. A threshold shift is the vacuum step of a blank, which is the same stack with a layer of HfO₂, less this stack's.", "check_against_measurements": "This method missed its check: for six elements, differences between mean shifts were 0.32 V off, where 0.25 was allowed and predicting no change gives 0.44. That supports a large change's direction, and not its size. The other quantities are unchecked. No measured shift was compared for Ge. No measured shift was compared for Rb.", "limits": "There is no silicon channel, gate metal or fixed charge, and the layer was put at the interface by hand. The potentials have no explicit long-range electrostatics. PET-MAD's energies favour large dipoles more than r²SCAN's do, so it probably exaggerates differences between layers. The slab's free faces can set its gap. The melt's height is fixed by an assumed volume for each oxide, which the added thickness mostly repeats.", "note": "This is one small glass. Its step scatters from glass to glass by 0.6 to 1.2 V, depending on the layer, so only the mean of many is a prediction. A state's shares are as the DFT code divides it among the atoms, and another division would give other shares.", "zero_of_the_shifts": "The blank only adds HfO₂ to HfO₂, which should shift nothing, yet its vacuum step lies 0.26 ± 0.05 V from that of the stack with no layer, for an unknown cause. So the zero of these shifts is unsure by about that much, and those from the blank were mostly more negative than the measured ones.", "threshold_shift_of_all_cells_V": {"mean": -1.638, "standard_error": 0.102, "cells": 123, "mean_from_the_stack_with_no_layer": -1.373}, "r2SCAN": {"vacuum_step_hafnia_less_silica_eV": 0.514, "slab_gap_eV": 3.6, "highest_filled_state_shares": {"Si": 0.04, "O": 0.93, "Hf": 0.0, "Ge": 0.0, "Rb": 0.03}, "lowest_empty_state_shares": {"Si": 0.24, "O": 0.67, "Hf": 0.01, "Ge": 0.0, "Rb": 0.08}, "threshold_shift_V": -1.78, "largest_force_left_eV_per_angstrom": 0.07, "dopants": {"Ge": {"effective_coordination_number": 3.9, "oxygen_bond_angstrom": 1.763, "share_of_its_oxygens_on_Si": 0.0, "share_of_its_oxygens_on_Hf": 0.75}, "Rb": {"effective_coordination_number": 4.86, "oxygen_bond_angstrom": 2.886, "share_of_its_oxygens_on_Si": 0.45, "share_of_its_oxygens_on_Hf": 0.45}}, "Si_O_Si_bridges": 48, "oxygens_on_one_Si": 1, "O_O_bonds": 0}, "structure_from_the_learned_potentials": {"cell_angstrom": [10.5, 10.5, 29.0], "elements": "Si O Si O O O O O O Si O O Si O O O Si O O O Si O O O Si O O O O O Si O Si Si Si Si Si Si O O O O O Si Si O O O Si O O Si O Si Si O O Si O Si O O O O Si O O O O O Si O O O O Hf O O O O Hf O O Hf O Hf Hf O O O O O Hf O Hf O Hf O Hf Hf Hf O Hf O Hf O Hf O Hf O O Hf O O Hf O Hf O O O O O O Hf Hf Hf Hf O O O O Hf O O O O O O O O O Hf O O Ge O Rb Rb O Rb O Rb Rb O O Ge O O Rb", "tags": "110101100111101110000000111110101111000111001001001010011001101110010001122221121222121211112112111212122211222112112211121112211222222211112212111111111111111", "positions_angstrom": [[8.896, 4.046, 12.684], [8.432, 2.284, 12.674], [9.562, 9.841, 6.309], [0.463, 10.482, 11.197], [8.583, 8.67, 5.701], [8.915, 4.096, 14.286], [2.023, 1.981, 11.806], [3.155, 3.699, 7.864], [9.185, 4.072, 5.604], [3.439, 5.563, 11.286], [2.624, 0.384, 9.709], [10.325, 3.56, 11.84], [7.931, 8.258, 9.415], [2.905, 9.26, 7.596], [5.215, 8.754, 12.393], [5.893, 3.587, 9.734], [2.721, 9.341, 9.16], [1.441, 1.63, 7.299], [7.373, 2.01, 5.783], [2.531, 6.176, 7.314], [7.741, 3.559, 6.235], [5.068, 5.57, 7.593], [2.299, 7.861, 5.373], [6.284, 1.317, 8.055], [2.024, 0.482, 11.215], [1.288, 3.099, 9.615], [9.281, 9.183, 9.475], [4.83, 4.902, 11.817], [7.133, 0.066, 12.324], [8.574, 0.166, 7.326], [6.737, 9.065, 11.899], [7.752, 3.458, 7.891], [3.824, 8.562, 11.589], [6.901, 2.547, 8.962], [6.007, 3.874, 11.352], [7.32, 1.593, 11.783], [7.122, 0.737, 6.798], [2.515, 6.272, 5.696], [0.587, 4.054, 7.319], [2.848, 9.812, 12.07], [5.88, 2.379, 12.029], [3.481, 5.685, 9.689], [2.121, 0.061, 5.395], [1.067, 1.28, 5.73], [8.882, 7.037, 11.748], [4.037, 5.784, 5.219], [10.129, 0.573, 5.396], [1.362, 8.584, 9.653], [3.575, 5.255, 8.148], [0.416, 9.106, 6.82], [9.365, 5.755, 12.507], [7.108, 8.424, 6.4], [10.183, 8.05, 11.663], [5.492, 5.781, 6.033], [1.964, 9.177, 6.27], [6.782, 8.994, 10.288], [3.262, 7.064, 11.953], [1.657, 3.068, 8.036], [7.347, 8.009, 7.959], [1.268, 3.36, 11.213], [8.327, 6.889, 10.207], [6.373, 9.893, 6.24], [3.953, 8.661, 9.976], [2.199, 4.615, 11.687], [0.048, 9.074, 10.466], [0.985, 2.749, 5.021], [1.237, 5.369, 5.148], [7.67, 1.766, 10.184], [6.233, 7.219, 5.767], [6.572, 4.59, 5.707], [0.334, 4.105, 5.719], [7.704, 7.918, 12.538], [9.325, 6.776, 18.429], [2.358, 8.134, 22.158], [0.595, 3.2, 23.973], [4.107, 7.02, 22.445], [5.852, 5.614, 21.959], [0.607, 1.487, 20.247], [4.093, 1.495, 20.183], [7.611, 0.393, 23.91], [5.836, 0.092, 19.812], [4.103, 3.204, 23.971], [0.601, 0.391, 23.916], [4.1, 1.769, 22.447], [0.55, 4.226, 20.035], [0.607, 7.017, 22.451], [9.356, 5.384, 19.844], [7.599, 3.203, 23.969], [7.616, 4.221, 20.195], [9.281, 3.972, 18.224], [2.256, 1.264, 18.227], [2.366, 3.807, 18.392], [9.349, 4.353, 23.546], [9.252, 1.492, 18.348], [5.877, 5.354, 19.832], [2.345, 0.357, 21.961], [9.347, 0.106, 19.806], [2.44, 9.12, 18.293], [7.622, 2.784, 18.805], [2.349, 4.352, 23.546], [2.336, 0.04, 19.836], [5.851, 2.885, 22.151], [0.673, 7.939, 18.537], [4.099, 5.644, 23.913], [0.597, 1.767, 22.444], [4.113, 8.452, 23.973], [7.498, 7.961, 18.541], [0.639, 6.734, 20.279], [5.852, 4.354, 23.54], [7.606, 8.453, 23.971], [5.857, 8.137, 22.15], [4.08, 7.985, 18.781], [0.883, 2.548, 16.474], [9.35, 5.613, 21.966], [2.344, 5.273, 19.832], [5.967, 3.943, 18.239], [9.36, 9.605, 23.542], [9.36, 8.135, 22.158], [4.167, 4.256, 20.038], [5.696, 9.193, 18.253], [4.09, 9.454, 20.197], [0.612, 8.45, 23.978], [7.76, 8.041, 16.474], [4.227, 2.796, 18.531], [0.53, 2.758, 18.56], [7.602, 1.769, 22.44], [5.86, 9.602, 23.541], [7.545, 6.749, 20.282], [0.568, 9.447, 19.975], [5.854, 0.36, 21.959], [7.598, 5.645, 23.918], [7.607, 7.02, 22.446], [4.103, 0.393, 23.915], [2.348, 2.881, 22.161], [9.355, 0.36, 21.955], [2.343, 5.609, 21.963], [5.788, 6.706, 18.31], [3.924, 2.394, 16.534], [4.104, 6.74, 20.341], [7.598, 9.477, 19.951], [0.601, 5.642, 23.923], [2.358, 9.602, 23.547], [7.605, 1.485, 20.356], [9.349, 2.887, 22.153], [9.285, 8.928, 16.326], [7.436, 4.455, 11.829], [0.342, 5.205, 15.86], [6.926, 5.986, 14.863], [9.294, 10.116, 15.133], [0.229, 1.527, 13.968], [6.008, 1.442, 18.31], [7.907, 1.968, 15.497], [5.154, 10.335, 15.698], [2.382, 6.635, 18.316], [9.344, 9.316, 18.121], [2.364, 1.576, 16.409], [2.43, 0.305, 15.292], [0.265, 7.95, 16.47], [1.266, 8.654, 14.117]]}, "structure_after_r2SCAN": {"cell_angstrom": [10.5, 10.5, 29.0], "elements": "Si O Si O O O O O O Si O O Si O O O Si O O O Si O O O Si O O O O O Si O Si Si Si Si Si Si O O O O O Si Si O O O Si O O Si O Si Si O O Si O Si O O O O Si O O O O O Si O O O O Hf O O O O Hf O O Hf O Hf Hf O O O O O Hf O Hf O Hf O Hf Hf Hf O Hf O Hf O Hf O Hf O O Hf O O Hf O Hf O O O O O O Hf Hf Hf Hf O O O O Hf O O O O O O O O O Hf O O Ge O Rb Rb O Rb O Rb Rb O O Ge O O Rb", "tags": "110101100111101110000000111110101111000111001001001010011001101110010001122221121222121211112112111212122211222112112211121112211222222211112212111111111111111", "positions_angstrom": [[8.907, 3.935, 12.71], [8.414, 2.2, 12.68], [9.562, 9.841, 6.309], [0.431, 10.39, 11.158], [8.583, 8.67, 5.701], [8.945, 3.995, 14.302], [1.968, 1.872, 11.844], [3.155, 3.699, 7.864], [9.185, 4.072, 5.604], [3.427, 5.471, 11.292], [2.624, 0.301, 9.754], [10.298, 3.458, 11.813], [7.923, 8.186, 9.425], [2.905, 9.26, 7.596], [5.198, 8.699, 12.389], [5.905, 3.562, 9.732], [2.716, 9.273, 9.173], [1.441, 1.63, 7.299], [7.373, 2.01, 5.783], [2.531, 6.176, 7.314], [7.741, 3.559, 6.235], [5.068, 5.57, 7.593], [2.299, 7.861, 5.373], [6.284, 1.317, 8.055], [1.993, 0.376, 11.25], [1.3, 3.04, 9.615], [9.27, 9.107, 9.462], [4.816, 4.808, 11.816], [7.177, -0.024, 12.274], [8.574, 0.166, 7.326], [6.726, 8.978, 11.9], [7.752, 3.458, 7.891], [3.789, 8.47, 11.624], [6.917, 2.532, 8.968], [6.005, 3.795, 11.362], [7.321, 1.516, 11.768], [7.122, 0.737, 6.798], [2.515, 6.272, 5.696], [0.587, 4.054, 7.319], [2.772, 9.683, 12.11], [5.867, 2.278, 11.98], [3.473, 5.645, 9.695], [2.121, 0.061, 5.395], [1.067, 1.28, 5.73], [8.875, 6.93, 11.725], [4.037, 5.784, 5.219], [10.129, 0.573, 5.396], [1.346, 8.503, 9.608], [3.575, 5.255, 8.148], [0.416, 9.106, 6.82], [9.357, 5.655, 12.487], [7.108, 8.424, 6.4], [10.182, 7.943, 11.636], [5.492, 5.781, 6.033], [1.964, 9.177, 6.27], [6.758, 8.893, 10.288], [3.262, 6.959, 11.982], [1.657, 3.068, 8.036], [7.347, 8.009, 7.959], [1.253, 3.256, 11.23], [8.326, 6.798, 10.176], [6.373, 9.893, 6.24], [3.923, 8.572, 10.004], [2.198, 4.51, 11.684], [0.04, 8.974, 10.444], [0.985, 2.749, 5.021], [1.237, 5.369, 5.148], [7.692, 1.735, 10.169], [6.233, 7.219, 5.767], [6.572, 4.59, 5.707], [0.334, 4.105, 5.719], [7.692, 7.813, 12.505], [8.643, 6.262, 18.649], [1.685, 7.558, 22.39], [-0.078, 2.624, 24.205], [3.434, 6.444, 22.677], [5.18, 5.037, 22.191], [-0.054, 0.93, 20.472], [3.415, 0.929, 20.412], [6.938, -0.183, 24.142], [5.17, -0.466, 20.045], [3.43, 2.628, 24.203], [-0.071, -0.185, 24.148], [3.428, 1.193, 22.678], [-0.134, 3.669, 20.268], [-0.066, 6.441, 22.683], [8.677, 4.849, 20.064], [6.926, 2.627, 24.201], [6.952, 3.67, 20.447], [8.605, 3.433, 18.445], [1.573, 0.708, 18.46], [1.682, 3.27, 18.626], [8.677, 3.777, 23.778], [8.581, 0.958, 18.591], [5.208, 4.82, 20.068], [1.673, -0.22, 22.193], [8.697, -0.442, 20.039], [1.766, 8.574, 18.537], [6.946, 2.242, 19.069], [1.676, 3.776, 23.778], [1.669, -0.524, 20.079], [5.178, 2.308, 22.383], [0.002, 7.408, 18.775], [3.427, 5.068, 24.144], [-0.076, 1.19, 22.676], [3.441, 7.876, 24.205], [6.828, 7.421, 18.725], [-0.036, 6.173, 20.492], [5.179, 3.778, 23.772], [6.934, 7.877, 24.203], [5.185, 7.56, 22.382], [3.414, 7.444, 19.01], [0.207, 1.95, 16.672], [8.677, 5.037, 22.197], [1.667, 4.729, 20.068], [5.298, 3.407, 18.506], [8.687, 9.029, 23.774], [8.688, 7.558, 22.39], [3.491, 3.705, 20.279], [5.013, 8.666, 18.468], [3.429, 8.887, 20.432], [-0.061, 7.873, 24.21], [7.143, 7.672, 16.669], [3.564, 2.264, 18.793], [-0.141, 2.208, 18.812], [6.93, 1.193, 22.672], [5.187, 9.026, 23.773], [6.876, 6.199, 20.496], [-0.095, 8.881, 20.245], [5.182, -0.216, 22.191], [6.925, 5.069, 24.15], [6.934, 6.444, 22.677], [3.431, -0.183, 24.146], [1.675, 2.305, 22.393], [8.683, -0.217, 22.187], [1.671, 5.032, 22.195], [5.133, 6.178, 18.536], [3.236, 1.928, 16.79], [3.434, 6.181, 20.559], [6.952, 8.921, 20.118], [-0.072, 5.066, 24.155], [1.686, 9.026, 23.778], [6.93, 0.912, 20.586], [8.676, 2.311, 22.385], [8.727, 8.477, 16.533], [7.42, 4.366, 11.871], [0.369, 4.689, 16.177], [6.877, 5.783, 14.733], [8.803, 9.67, 15.332], [-0.066, 0.9, 13.914], [5.328, 0.909, 18.558], [8.036, 1.854, 15.789], [4.812, 10.059, 16.051], [1.715, 6.078, 18.53], [8.799, 8.821, 18.327], [1.724, 1.023, 16.66], [1.916, -0.212, 15.507], [-0.352, 7.407, 16.658], [0.949, 8.084, 14.382]]}, "run_times": ["melt and quench of 2 cells with the learned potential PET-MAD, 64 runs (159 atoms): 2,054 to 6,371 s each on 4 vCPUs (AMD EPYC, Intel Xeon).", "r²SCAN relaxation, 125 runs (159 atoms): 105 to 773 s each on 16 vCPUs (AMD EPYC, Intel Xeon).", "HSE06 single point, 4 runs (159 atoms): 440 to 1,208 s each on 16 vCPUs (AMD EPYC, Intel Xeon)."]}